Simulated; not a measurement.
{"formula": "K3TaSe2S2", "space_group": "Fmm2", "property": "band gap", "method": {"name": "HSE06, without phonons or spin–orbit coupling, but for the values that name the coupling", "program": "dft", "known_error": "In our tests on 150 semiconductors to which it gave 1 to 4 eV, HSE06 missed the measured gap by 0.3 eV on average, and was up to about 1 eV too narrow in ionic ones."}, "notes": ["The change that spin–orbit coupling makes to the gap is from HSE06 made self-consistent with it.", "Coordinates of k are in the reciprocal axes of the conventional cell."], "structure": {"cell": {"a": 10.091, "b": 11.909, "c": 8.018}, "sites": [["K", "4a", 0, 0, 0], ["K", "8b", 0.25, 0.25, 0.0916], ["Ta", "4a", 0, 0, 0.5047], ["Se", "8c", 0, 0.1721, 0.3414], ["S", "8d", 0.1798, 0, 0.6721]], "relaxed_in": "r²SCAN+rVV10", "starting_structure": "a calculated one, made by putting other elements into a structure from the Materials Project or the Crystallography Open Database and relaxing it with the learned potential PET-OMat"}, "values": {"band_gap_eV": 3.14, "gap_type": "direct", "valence_top_at": "zone-boundary point k = (0, 0, 1)", "conduction_bottom_at": "zone-boundary point k = (0, 0, 1)", "least_direct_gap_eV": 3.14, "band_gap_with_spin_orbit_eV": 3.1, "least_direct_gap_with_spin_orbit_eV": 3.1}, "ground_state": {"method": "r²SCAN+rVV10", "program": "dft", "energy_above_hull_meV_per_atom": 8, "band_gap_eV": 2.57, "band_gap_with_spin_orbit_eV": 2.53, "magnetic_order": "none"}, "run_times": {"this_property": ["HSE06 single point with band energies (8 atoms, 45 k-points, bands at 4 k-points): 22 s on 16 vCPUs (Intel Xeon).", "HSE06 single point (8 atoms, 16 k-points): 13 s on 16 vCPUs (Intel Xeon).", "HSE06+SOC single point (8 atoms, 16 k-points): 62 s on 16 vCPUs (Intel Xeon).", "Together these used 26 vCPU-minutes."]}}